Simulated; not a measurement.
{"formula": "V3SBr7", "space_group": "Cm", "property": "refractive index and optical absorption", "method": {"name": "r²SCAN+U+rVV10 by independent particles, moved to HSE06's gap, without excitons, local fields, phonons or spin–orbit coupling", "program": "dft", "known_error": "We have no test on magnets, and in our tests on 54 other crystals with direct gaps over 1.2 eV, it missed the refractive index measured below the gap by 3% on average."}, "notes": ["HSE06 can hold up moments and open a false gap in a compound that is really a metal, as many with one d electron or a mixed valence are.", "The onsets share the error of HSE06's gap. In our tests on 44 magnetic insulators of 3d metals, HSE06 missed the measured gap, mostly an edge of absorption, by 0.7 eV on average, and was usually too wide.", "The remaining notes are on the crystal's structure and ground state.", "In our tests on five chlorides and bromides, the gap in r²SCAN with a U was up to 1.5 eV too narrow.", "r²SCAN+U+rVV10 can choose the wrong magnetic order, or give one to a crystal that really has none.", "With a U, an order of the d orbitals can distort a crystal far more than it really does."], "caution": "Some of these results are doubtful; see the notes after them.", "values": {"refractive_index_at_long_wavelengths": 2.26, "electronic_permittivity": 5.11, "refractive_index_at_589_nm": 2.57, "refractive_index_at_589_nm_by_polarisation": {"at 38° from c": 2.27, "at 38° from a": 2.58, "along b": 2.84}, "birefringence_at_long_wavelengths": 0.267, "birefringence_at_589_nm": 0.568, "abbe_number": null, "onset_of_direct_absorption_at_1_per_μm_eV": 2.18, "onset_above_band_gap_eV": 0.08, "onset_of_direct_absorption_at_10_per_μm_eV": 2.63, "direct_absorption_at_589_nm_per_μm": 0, "efficiency_of_an_ideal_solar_cell_0.5_μm_thick_by_direct_absorption_percent": 18.5}, "structure": {"cell": {"a": 12.836, "b": 7.232, "c": 6.035, "beta": 90.45}, "sites": [["V", "2a", 0, 0, 0], ["V", "4b", 0.2437, 0.2354, 0.9947], ["S", "2a", 0.1618, 0, 0.7916], ["Br", "2a", 0.3262, 0, 0.2542], ["Br", "2a", 0.665, 0, 0.7679], ["Br", "2a", 0.8287, 0, 0.2455], ["Br", "4b", 0.0811, 0.2443, 0.2443], ["Br", "4b", 0.4122, 0.2524, 0.7685]], "relaxed_in": "r²SCAN+U+rVV10 (U = 1 eV on V)", "starting_structure": "a calculated one, made by putting other elements into a structure from the Materials Project or the Crystallography Open Database and relaxing it with the learned potential PET-OMat"}, "ground_state": {"method": "r²SCAN+U+rVV10", "program": "dft", "energy_above_hull_meV_per_atom": 28, "magnetic_order": "ferromagnetic", "kind_of_order_is_decided_in_this_method": false}, "notes_on_the_results": {"notes": ["Every transition is moved up by 1.13 eV, which makes the least direct gap 2.12 eV, as in HSE06. The band gap in HSE06 is 2.10 eV, and without phonons nothing is absorbed between the two.", "The transition across r²SCAN+U+rVV10's least direct gap, at Γ, is weak: its Kane energy 2|p|²/m is 0.01 eV, as a mean over polarisations. The first transition at that point whose mean Kane energy is 1 eV or more lies 2.78 eV higher.", "Some polarisation reaches 1 per μm at 2.17 eV, and at 2.25 eV all of them do, a spread of 0.09 eV. The first polarisation lies at 25° from c and the last at 38° from a, 77° apart.", "Up to 9 eV, the mean ε₂, smoothed by 0.1 eV, has peaks of 2.2 at 2.9 eV, 4.1 at 4.8 eV and 6.1 at 5.7 eV.", "The mean index rises by 0.0740 from 656 to 486 nm, for an Abbe number of 21.4, which doesn't count, since the crystal absorbs at or near those wavelengths.", "Sunlight (AM1.5G) offers 12.4 mA/cm² above the band gap of 2.10 eV, of which a film 500 nm thick on a mirror, with no reflection at its front, absorbs 11.2. With only the radiative loss of a perfect absorber with that gap, a film's efficiency would be 18.5%. That is as uncertain as the absorption near the edge.", "The shift exceeds the gap that it corrects, so the strength of the absorption near the edge is uncertain. Where that absorption is strong, the index is uncertain too, even at long wavelengths. In a magnet one shift for all transitions is crude, and those within an ion's own shell, which colour many such crystals, are missing. Local fields would lower the index and the absorption most for light polarised perpendicular to its layers. In our tests on four layered semiconductors, that index less the one within the layers was 0.2 to 0.6 too high, so a large birefringence may be half the real one, and a small one many times too small or of the wrong sign.", "The remaining notes are on the crystal's structure and ground state.", "The crystal's relaxation began in space group P3m1 with 11 atoms in the primitive cell, and didn't keep that symmetry.", "The magnetic order is undecided, since an order that lay near or below parallel spins in rougher runs has no final run on this structure."]}, "run_times": {"this_property": ["HSE06 single point with band energies (11 atoms, 30 k-points, bands at 5 k-points, spin-polarised): 38 s on 16 vCPUs (AMD EPYC).", "r²SCAN+U+rVV10 single point with independent-particle optics (11 atoms, 144 k-points, 36-point k-mesh for the optics, 117 bands, k·p interpolation between the k-points, spin-polarised): 25 s on 16 vCPUs (AMD EPYC).", "r²SCAN+U+rVV10 single point with independent-particle optics (11 atoms, 144 k-points, 1 k-point for the optics, 32 empty bands, spin-polarised): 1.8 min on 16 vCPUs (Intel Xeon).", "Together these used 46 vCPU-minutes."]}}